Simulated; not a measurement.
{"formula": "Y6Ag5Zn", "space_group": "Cmmm", "property": "Bader charges", "method": {"name": "r²SCAN, with Bader's analysis of the density", "program": "our DFT code", "known_error": "In our tests on over 100 crystals, our DFT code's and VASP's mean charges of an element differed by 0.01 e in the median, and by about 0.3 e at most, in perchlorates, where our DFT code's match a calculation with all the electrons."}, "notes": ["Sites are numbered by element in the order of the structure's list, and are given only where an element's atoms differ by 0.05 e or more.", "A Bader charge is not an oxidation state: in a salt it's usually smaller, and in an alloy it also counts how the atoms share the space.", "Our own script averages the atoms' charges, and gives any maximum of the density on a bond between two like atoms of a non-metal or metalloid to those atoms.", "Electrons between the atoms, as in an electride, count as an atom's unless the density has a maximum there."], "structure": {"cell": {"a": 5.12, "b": 15.356, "c": 7.215}, "sites": [["Y", "4k", 0, 0, 0.2514], ["Y", "8n", 0, 0.3342, 0.2511], ["Ag", "2b", 0.5, 0, 0], ["Ag", "4i", 0, 0.1677, 0], ["Ag", "4j", 0, 0.1642, 0.5], ["Zn", "2c", 0.5, 0, 0.5]], "relaxed_in": "r²SCAN", "starting_structure": "a calculated one from the Alexandria database"}, "values": {"mean_charges_e": {"Y": 1.58, "Ag": -1.61, "Zn": -1.41}, "charges_of_unlike_sites_e": {"Ag1": -1.63, "Ag2": -1.58, "Ag3": -1.63}, "mean_basin_volumes_Å3": {"Y": 17.3, "Ag": 30.5, "Zn": 27.7}}, "ground_state": {"method": "r²SCAN", "program": "our DFT code", "energy_above_hull_meV_per_atom": 2, "magnetic_order": "none"}, "run_times": {"this_property": ["Our DFT code, r²SCAN single point with Bader charges (12 atoms, 320 k-points): 16 s on 16 vCPUs (AMD EPYC)."]}}